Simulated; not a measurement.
{"formula": "Sr6BiSb2As", "space_group": "P2_1/c", "property": "effective masses", "method": {"name": "r²SCAN+rVV10 without spin–orbit coupling or phonons, as the bare bands' conductivity masses, averaged over each edge's carriers at 300 K", "program": "The DFT code and BoltzTraP2 26.3.1", "known_error": "Without spin–orbit coupling, masses in compounds of Tl, Pb, Bi, Po or At can be far off, and in our tests on two lead chalcogenides were about four times the measured ones or more."}, "notes": ["A carrier's mass is the harmonic mean over directions.", "The distance to the next band is the least at one k-point, among the states within 0.1 eV of the edge.", "Spin–orbit coupling on its heavy atoms can change the masses markedly.", "Coordinates of k are in the reciprocal axes of the conventional cell.", "The remaining notes are on the crystal's structure and ground state.", "Without spin–orbit coupling, the gap in r²SCAN+rVV10 of a compound of Pb, Bi or Po can be far wider than the real one, as it is in PbTe and Bi₂Te₃.", "With spin–orbit coupling a gap in r²SCAN+rVV10 is usually too narrow, so it needn't be nearer the real one than the gap without."], "caution": "Some of these results are doubtful; see the notes after them.", "values": {"electron_mass_mₑ": 0.2, "electron_masses_by_direction_mₑ": {"at 8° from c": 0.18, "along b": 0.2, "at 8° from the normal to the bc plane": 0.21}, "electron_density_of_states_mass_mₑ": 0.18, "effective_density_of_conduction_states_at_300_K_per_cm3": 2e+18, "conduction_bottom_at": "Γ", "distance_to_the_next_conduction_band_eV": 0.28, "hole_mass_mₑ": 2.0, "hole_masses_by_direction_mₑ": {"along c": 1.1, "along b": 2.9, "normal to the bc plane": 4.1}, "hole_density_of_states_mass_mₑ": 2.4, "effective_density_of_valence_states_at_300_K_per_cm3": 9.5e+19, "valence_top_at": "Γ", "distance_to_the_next_valence_band_eV": 0.0}, "structure": {"cell": {"a": 8.055, "b": 8.63, "c": 13.895, "beta": 124.68}, "sites": [["Sr", "4e", 0.1277, 0.1787, 0.4353], ["Sr", "4e", 0.2441, 0.6994, 0.4213], ["Sr", "4e", 0.4072, 0.0766, 0.2587], ["Bi", "2a", 0, 0, 0], ["Sb", "4e", 0.2193, 0.0778, 0.745], ["As", "2d", 0.5, 0, 0.5]], "relaxed_in": "r²SCAN+rVV10", "starting_structure": "a calculated one from the Alexandria database"}, "ground_state": {"method": "r²SCAN+rVV10", "program": "dft", "energy_above_hull_meV_per_atom": 70, "magnetic_order": "none"}, "notes_on_the_results": {"notes": ["With spin–orbit coupling the valence top is at the zone-boundary point k = (0.5, 0.5, −0.5), so the holes' masses may differ from these."]}, "run_times": {"this_property": ["r²SCAN+rVV10 single point with band energies, 6 runs (20 atoms, 12 k-points): from 12 s (bands at 25 k-points) to 85 s (bands at 320 k-points) on 16 vCPUs (AMD EPYC), summing to 4.7 min.", "BoltzTraP2, band interpolation and Boltzmann transport (20 atoms, 10 bands, 554 irreducible k-points): 8 s on 4 vCPUs (AMD EPYC).", "Together these used 76 vCPU-minutes."]}}